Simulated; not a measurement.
{"formula": "MnI2·2H2O", "space_group": "C2/m", "property": "refractive index and optical absorption", "method": {"name": "r²SCAN+U+rVV10 by independent particles, moved to HSE06's gap, without excitons, local fields, phonons or spin–orbit coupling", "program": "dft", "known_error": "We have no test on magnets, and in our tests on 54 other crystals with direct gaps over 1.2 eV, it missed the refractive index measured below the gap by 3% on average."}, "notes": ["In a magnet one shift for all transitions is crude, and those within an ion's own shell, which colour many such crystals, are missing. Local fields would lower the index and the absorption most for light polarised perpendicular to its chains. If p, d or f levels of I form a band edge, spin–orbit coupling mixes them, which can brighten a weak or forbidden transition, though not one that parity forbids, and can shrink the spread between polarisations.", "Spin–orbit coupling, which is left out, narrows the band gap by an estimated 0.07 eV, and may move the onsets by as much.", "The onsets share the error of HSE06's gap. We have no test on such salts of divalent manganese, and in our tests on ten ionic halides without moments, to which it gave 4 to 6 eV, HSE06 was 1.1 to 2.6 eV narrower than the measured band gap.", "The remaining notes are on the crystal's structure and ground state.", "In our tests on oxides of divalent Mn or Ni, the gap in r²SCAN with a U was mostly too narrow, by up to 1.8 eV.", "r²SCAN+U+rVV10 can choose the wrong magnetic order, or give one to a crystal that really has none."], "values": {"refractive_index_at_long_wavelengths": 1.87, "electronic_permittivity": 3.5, "refractive_index_at_589_nm": 1.92, "refractive_index_at_589_nm_by_polarisation": {"along b": 1.83, "at 40° from a": 1.92, "at 48° from c": 2.01}, "birefringence_at_long_wavelengths": 0.156, "birefringence_at_589_nm": 0.176, "abbe_number": 25, "onset_of_direct_absorption_at_1_per_μm_eV": 4.52, "onset_above_band_gap_eV": 0.26, "onset_of_direct_absorption_at_10_per_μm_eV": 5.03, "direct_absorption_at_589_nm_per_μm": 0, "efficiency_of_an_ideal_solar_cell_0.5_μm_thick_by_direct_absorption_percent": 0.0}, "structure": {"cell": {"a": 8.277, "b": 9.187, "c": 4.163, "beta": 98.49}, "sites": [["Mn", "2a", 0, 0, 0], ["O", "4g", 0, 0.2302, 0], ["H", "8j", 0.0741, 0.293, 0.1414], ["I", "4i", 0.2522, 0, 0.5614]], "relaxed_in": "r²SCAN+U+rVV10 (U = 1.7 eV on Mn)", "starting_structure": "a calculated one, made by putting other elements into a structure from the Materials Project or the Crystallography Open Database and relaxing it with the learned potential PET-OMat"}, "ground_state": {"method": "r²SCAN+U+rVV10", "program": "dft", "energy_above_hull_meV_per_atom": 0, "magnetic_order": "antiferromagnetic"}, "notes_on_the_results": {"notes": ["Every transition is moved up by 0.58 eV, which makes the least direct gap 4.26 eV, as in HSE06. That is also its band gap.", "The transition across r²SCAN+U+rVV10's least direct gap is forbidden or nearly so: its Kane energy 2|p|²/m is under 0.01 eV. The first transition at that point whose mean Kane energy is 1 eV or more lies 0.65 eV higher.", "Some polarisation reaches 1 per μm at 4.42 eV, and at 5.11 eV all of them do, a spread of 0.69 eV. The first polarisation lies perpendicular to the bc plane and the last along b, 90° apart.", "Up to 11 eV, the mean ε₂, smoothed by 0.1 eV, has peaks of 5.6 at 7.1 eV and 5.0 at 8.3 eV."]}, "run_times": {"this_property": ["HSE06 single point with band energies (18 atoms, 18 k-points, bands at 4 k-points, spin-polarised): 23 s on 16 vCPUs (AMD EPYC).", "r²SCAN+U+rVV10 single point with independent-particle optics (18 atoms, 128 k-points, 64-point k-mesh for the optics, 138 bands, k·p interpolation between the k-points, spin-polarised): 66 s on 16 vCPUs (AMD EPYC).", "r²SCAN+U+rVV10 single point with independent-particle optics (18 atoms, 128 k-points, 1 k-point for the optics, 45 empty bands, spin-polarised): 19 s on 16 vCPUs (AMD EPYC).", "Together these used 29 vCPU-minutes."]}}